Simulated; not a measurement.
{"formula": "TlBaMoF6", "space_group": "P-31c", "property": "relaxed structure and formation energy", "method": {"name": "r²SCAN+U (U = 2.7 eV on Mo)", "program": "our DFT code", "known_error": "On oxides and halides with a U in our tests, it missed measured formation enthalpies by 0.03 eV per atom and volumes by 1% on average. Its competing phases and elements may have used any of our builds. Put on one zero, their energies agreed within 0.13 meV per atom in nine of ten, but about one magnetic run in fifty ended in another state."}, "notes": ["The values with spin–orbit coupling rest on a further run, with no atom moved and the spins started along c. All the others leave it out. In our tests on six compounds, our DFT code and VASP differed by 0.01 eV per atom on average in the coupling's effect on the formation energy.", "The hull is built from a list of measured and predicted phases of these elements, in the same method. Most of those were relaxed by a learned potential and then loosely by DFT, which in a few left the potential's cell as it was.", "The energies of the metals with a U, and of O₂, F₂ and Cl₂, each have a shift that is fitted to measured formation enthalpies.", "In our tests on fluorides of Cr and Co, the method favoured the metal's higher valence by about 0.2 eV per metal atom, which bears on the energy above the hull.", "The formation energy is relative to hcp Tl, bcc Ba, Mo's fitted energy and F₂'s fitted energy.", "Our list of phases has no other structure of this formula, so none was compared.", "The gap in r²SCAN+U may be too narrow, but a U on Mo or W can also open a gap in a crystal that is really a metal.", "r²SCAN+U can choose the wrong magnetic order, or give one to a crystal that really has none."], "caution": "Some of these results are doubtful; see the notes after them.", "values": {"formation_energy_eV_per_atom": -3.041, "energy_above_hull_meV_per_atom": 56, "band_gap_eV": 2.8, "gap_is_direct": false, "least_direct_gap_eV": 3.11, "density_g_per_cm3": 5.66, "volume_Å3_per_atom": 18.0, "magnetic_order": "ferromagnetic", "kind_of_order_is_decided_in_this_method": false, "net_moment_μB_per_formula_unit": 3.0, "formation_energy_with_spin_orbit_eV_per_atom": -3.019, "band_gap_with_spin_orbit_eV": 2.63, "dimensions_of_bonding": 3, "is_polar": false, "nearest_neighbours_Å": {"Mo–F": 2.07, "Ba–F": 2.67, "Tl–F": 2.72}, "neighbours": {"Tl": "6 F at 2.72 Å", "Ba": "6 F at 2.67 Å", "Mo": "6 F at 2.07 Å [MoF₆ octahedron, angles 82 to 97°]", "F": "1 Mo at 2.07 Å, 1 Ba at 2.67 Å and 1 Tl at 2.72 Å"}, "shortest_distances_of_other_pairs_Å": {"Ba–Mo": 3.86}, "lowest_mixture_of_other_formulas": [{"formula": "Tl2MoF5", "space_group": "C2/c", "share_of_atoms": 0.444, "formation_energy_eV_per_atom": -2.404, "structure_is_from": "Alexandria"}, {"formula": "BaMoF5", "space_group": "P2_12_12_1", "share_of_atoms": 0.389, "formation_energy_eV_per_atom": -3.42, "structure_is_by_analogy": true}, {"formula": "BaF2", "space_group": "Fm-3m", "share_of_atoms": 0.167, "formation_energy_eV_per_atom": -4.197, "structure_is_from": "the Materials Project"}], "energy_above_that_mixture_meV_per_atom": 56}, "structure": {"cell": {"a": 6.678, "c": 8.389}, "sites": [["Tl", "2b", 0, 0, 0], ["Ba", "2c", "1/3", "2/3", 0.25], ["Mo", "2d", "2/3", "1/3", 0.25], ["F", "12i", 0.0636, 0.4029, 0.625]], "relaxed_in": "r²SCAN+U (U = 2.7 eV on Mo)", "before_relaxation": {"source": "a calculated one from the Alexandria database", "space_group": "P-31c", "cell": {"a": 6.646, "c": 9.553}, "sites": [["Tl", "2b", 0, 0, 0], ["Ba", "2c", "1/3", "2/3", 0.25], ["Mo", "2d", "2/3", "1/3", 0.25], ["F", "12i", 0.0587, 0.3997, 0.6345]]}}, "notes_on_the_results": {"notes": ["DFT reaches this structure both by itself and after a learned potential has taken the relaxation's first steps. No distortion of lower symmetry was looked for, except any that an order of spins or orbitals brings, so the crystal may be unstable against one.", "Another state ties with parallel spins, which are shown by convention.", "The lowest orders that were compared lie within 1 meV per magnetic atom of each other, so in this method the crystal would order only below about 10 K, if at all, unless other pairs of spins couple more strongly.", "Through its 6 F, Tl shares corners with 6 Ba and 6 Mo. Through its 6 F, Ba shares edges with 3 Mo, and corners with 6 Tl. Through its 6 F, Mo shares edges with 3 Ba, and corners with 6 Tl.", "The magnetic order is undecided, since the lowest states are too close to rank with confidence.", "The gap depends on the order: in r²SCAN+U and on the same k-points, another state, with opposed spins and no net moment, has a gap that is 0.17 eV wider.", "Occupations of the d shells' natural orbitals, out of 1 for each spin, with U = 2.7 eV on Mo: Mo, majority 0.99 × 2, 0.98, 0.23 × 2 and minority 0.21 × 2, 0.09 × 3.", "The band gap runs from the top of the valence bands at a point near k = (0.67, −0.33, 0.27) in the majority spin to the bottom of the conduction bands at Γ in the other. The least direct gap within one spin lies at Γ. Here k is in the reciprocal axes of the conventional cell."]}, "run_times": {"relaxation_and_ground_state": ["The learned potential PET-MAD, first guess at the structure, which DFT may not use (18 atoms): 19 s on 4 vCPUs (Intel Xeon).", "Our DFT code, r²SCAN+U single point, 8 runs (spin-polarised): from 13 s (18 atoms, 3×3×3 k-mesh, light settings) to 24 s (36 atoms, 12 k-points, light settings) on 4 vCPUs (Intel Xeon), summing to 2.5 min.", "Our DFT code, r²SCAN+U single point, 7 runs (spin-polarised, light settings): from 7 s (36 atoms, 12 k-points) to 17 s (36 atoms, 24 k-points) on 16 vCPUs, summing to 83 s.", "Our DFT code, r²SCAN+U relaxation, 8 runs (spin-polarised): from 9 s (18 atoms, 48 k-points, 2 steps) to 30 s (36 atoms, 12 k-points, 9 steps) on 16 vCPUs, summing to 2.7 min.", "Our DFT code, r²SCAN+U single point (18 atoms, 3×3×3 k-mesh, light settings): 9 s on 4 vCPUs (Intel Xeon).", "Our DFT code, r²SCAN+U single point with band energies, 2 runs (18 atoms, 150 k-points, spin-polarised): 13 s (bands at 9 k-points) and 19 s (bands at 39 k-points) on 16 vCPUs (Intel Xeon).", "Our DFT code, r²SCAN+U single point with band energies (18 atoms, 3×3×3 k-mesh, bands at 11 k-points, spin-polarised): 20 s on 4 vCPUs (Intel Xeon).", "Our DFT code, r²SCAN+U+SOC single point with band energies, 2 runs (18 atoms, 3×3×3 k-mesh): 23 s (with a search for the band edges over many further k-points) and 25 s (bands at 11 k-points) on 16 vCPUs (Intel Xeon).", "Together these used 1.7 vCPU-hours."]}}